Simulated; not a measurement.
{"formula": "PbCuTe2O7", "space_group": "Pbcm", "property": "magnetic ground state among collinear orders", "method": {"name": "r²SCAN", "program": "dft", "known_error": "On insulators without a U in our tests, it told rightly whether a magnet has a net moment or is an antiferromagnet in 124 of 135, missed measured ordered moments by 0.4 μB on average, and gave an order to 9 of 22 that really have none. Its competing phases and elements may have used any of our builds. Put on one zero, their energies agreed within 0.13 meV per atom in nine of ten, but about one magnetic run in fifty ended in another state."}, "notes": ["The moments are spins alone, and a site's is that within a sphere whose radius is about 0.4 of its atom's shortest bond.", "A label such as O4 counts that element's sites, in the structure's order.", "The values with spin–orbit coupling rest on a further run, with no atom moved and the spins started along c. All the others leave it out."], "caution": "Some of these results are doubtful; see the notes after them.", "structure": {"cell": {"a": 7.205, "b": 15.214, "c": 5.472}, "sites": [["Pb", "4d", 0.2199, 0.0354, 0.25], ["Cu", "4d", 0.2562, 0.6121, 0.25], ["Te", "4d", -0.0009, 0.8283, 0.25], ["Te", "4d", 0.4935, 0.3256, 0.25], ["O", "4c", 0.1088, 0.25, 0], ["O", "4d", 0.2386, 0.3878, 0.25], ["O", "4d", 0.2316, 0.7697, 0.25], ["O", "8e", 0.0716, 0.589, 0.502], ["O", "8e", 0.4474, 0.5986, 0.0056]], "relaxed_in": "r²SCAN", "starting_structure": "a measured one from the Crystallography Open Database"}, "values": {"magnetic_order": "antiferromagnetic", "kind_of_order_is_decided_in_this_method": true, "net_moment_μB_per_formula_unit": 0.0, "site_moments_μB": {"Cu": [0.67, -0.67], "O4": [0.06, -0.06], "O5": [0.06, -0.06]}, "with_spin_orbit": {"sizes_of_spin_moments_μB": {"Cu": 0.66}}, "without_it_on_the_same_k_points": {"sizes_of_spin_moments_μB": {"Cu": 0.67}}, "list_of_orders": [{"order": "the ground state's order (spins opposed in half of the Cu–Cu pairs at 5.00 Å, half at 5.61 Å, half at 5.73 Å and none at 7.20 Å)", "energy_meV_per_magnetic_atom": -21}, {"order": "spins opposed in half of the Cu–Cu pairs at 5.00 Å, half at 5.61 Å, half at 5.73 Å and all at 7.20 Å", "energy_meV_per_magnetic_atom": -20}, {"order": "spins opposed in all of the Cu–Cu pairs at 5.00 Å, all at 5.61 Å, none at 5.73 Å and all at 7.20 Å", "energy_meV_per_magnetic_atom": -3.6}, {"order": "spins opposed in all of the Cu–Cu pairs at 5.00 Å, none at 5.61 Å, all at 5.73 Å and all at 7.20 Å", "energy_meV_per_magnetic_atom": -3.6}, {"order": "parallel spins", "energy_meV_per_magnetic_atom": 0}]}, "ground_state": {"method": "r²SCAN", "program": "dft", "energy_above_hull_meV_per_atom": 0}, "notes_on_the_results": {"notes": ["By their coarse meshes of k-points, the list's energies can be several meV off.", "Spins are opposed in half of the Cu–Cu pairs at 5.01 Å and in all at 5.47 Å. The spins form (001) layers 2.7 Å apart, two up and two down.", "This is the lowest state found from 12 collinear starts. The list's distances and energies, per Cu, are from rougher runs with fewer k-points, on the structure relaxed from parallel spins. With the two compared states relaxed and with the full k-points, this state lies 21 meV per Cu below parallel spins. The list leaves out further states, from −3.6 up.", "Without a U, the gap in r²SCAN of a compound with moments on an open d shell can be several times too narrow."]}}